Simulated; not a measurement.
{"material": "AuCd", "space_group": "Pmma (51)", "method": "Plane-wave PAW DFT in our DFT code, on a perfect, fully ordered crystal, which may really be disordered, or stable only at another pressure or temperature. The main method, r²SCAN, relaxed it at 0 K within its space group, and searched its primitive cell for a lower electronic or magnetic state. Its Fermi surface is in r²SCAN, PBEsol, LAK (the meta-GGA of Lebeda, Aschebrock and Kümmel), HSE06 and r²SCAN with spin–orbit coupling, all from that structure and any moments, with no further search. Spin–orbit coupling is left out unless it's named. The interpolated bands were cut into sheets at a row of energies, for a thermal mean at 295 K, and Chambers's formula was summed over the electrons' semiclassical orbits on them, without magnetic breakdown. Except in any section on phonons, the scattering isn't calculated. Every state is assumed to have either the same mean free path λ or the same relaxation time, whose size then cancels from the weak-field Hall coefficient. In r²SCAN with spin–orbit coupling the sheets are the program's coarser ones, since the run with the usual ones failed. The Hall tensors for assumed scattering in r²SCAN with spin–orbit coupling, at 295 K, and any bands' parts of them, come instead from further runs, in which our own code summed the weak-field limit of Chambers's formula over the sheets' triangles, with no orbits. Those sheets were cut at the usual accuracy, though in r²SCAN with spin–orbit coupling without the program's optional refinement.", "definitions": "The Hall tensor R is that of E = (R B) × J, and is negative for electrons. Its mean is a third of its trace. The Hall density is 1/|eR|, from that mean, and counts the carriers only for a single round pocket. ρλ is the resistivity times an equal path, and its mean is that of the mean conductivity. The Hall mobility is the size of the mean R over the mean resistivity, so in an anisotropic metal it mixes directions. It's left out where the anisotropy is extreme, or puts it above the mobility for every choice of axes. The ballistic conductance is per area of the named plane. x lies along a, y in the plane of a and b, and z at right angles to both.", "tests": "Our tests, as shares of a Hall tensor's largest component (or of 0.5e-10 m³/C, if that is more), for assumed scattering: in the main method, finer meshes and sheets moved about 4,000 metals' tensors at 0 K by a median 0.3%, about one in 100 by over 10%, and the worst by 56%. Our own sum over the triangles stands in for the orbits where the usual sheets failed, where ρλ differs over tenfold between directions, or where the tensors at 0 and 295 K lie very far apart. In PBEsol, VASP with BoltzTraP2 repeated 131 cells of up to 8 atoms within a median 2.5% for equal paths and 5% for equal times, though a tenth were over about 20% off, and the worst 73%. The finer settings moved the mean transverse magnetoresistance at 100 T nm by a median 0.3% of itself and up to 20%, where it's over 0.001%. HSE06's k-mesh is twice as coarse as the others', and neither it nor the phonons' meshes were tested.", "lab_check": "Our Hall coefficients missed their lab check, which was fixed beforehand for equal paths. In 15 nonmagnetic compounds at room temperature, two of them silicides and none an aluminide, the main method's differed from the measured ones by a median 59%, with one sign wrong, and 5 of 14 elements' signs were wrong too. For equal times the compounds' differed by 57%, with no sign wrong. With the phonons' own scattering they differed by 39%, with no sign wrong, in the 14 that gave a value. Most of the measurements are of films or were read off figures, and three doubtful ones were left out. Other studies of three of our worst misses, which we looked for only afterwards, differ from those used by up to tenfold and lie nearer to ours, so these figures may overstate our errors up to twofold.", "series": ["The Au–Cd system: Hall coefficients"], "doubts": ["Some of these results are doubtful; see the notes after them."], "with_the_phonons'_scattering": {"method": "The linearised Boltzmann equation was solved at 295 K, at each functional's own 0 K lattice and without spin–orbit coupling, with harmonic phonons and their couplings from density-functional perturbation theory. It leaves out thermal expansion, anharmonicity, defects and all other scattering. The mean free path is ρλ over the resistivity, averaged over three axes.", "doubts": ["Some of these results are doubtful; see the notes after them."], "by_method": {"r²SCAN": {"Hall_coefficient_1e-10_m3_C": {"field along a": -0.135, "field along b": -0.253, "field along c": 0.035, "mean": -0.118}, "resistivity_uohm_cm": {"along a": 6.84, "along b": 8.28, "along c": 8.13, "mean": 7.69}, "mean_free_path_nm": 12.1, "Hall_mobility_cm2_V_s": 1.5, "cell_lengths_A": [4.793, 3.19, 4.918]}, "PBEsol": {"Hall_coefficient_1e-10_m3_C": {"field along a": -0.108, "field along b": -0.287, "field along c": 0.064, "mean": -0.11}, "resistivity_uohm_cm": {"along a": 5.25, "along b": 6.45, "along c": 6.41, "mean": 5.98}, "mean_free_path_nm": 15.1, "Hall_mobility_cm2_V_s": 1.8, "cell_lengths_A": [4.772, 3.093, 4.93]}, "RPBE": {"Hall_coefficient_1e-10_m3_C": {"field along a": -0.185, "field along b": -0.144, "field along c": -0.004, "mean": -0.111}, "resistivity_uohm_cm": {"along a": 9.32, "along b": 11.3, "along c": 11.0, "mean": 10.5}, "mean_free_path_nm": 9.22, "Hall_mobility_cm2_V_s": 1.1, "cell_lengths_A": [4.884, 3.301, 5.007]}}, "the_resistivity's_lab_check": "This method missed its lab check. At room temperature the main method differed from the measured phonon-limited resistivities of 10 compounds by a factor of 1.6 on average (7 too low). Studies of one compound can differ by 70%. It differed from 16 less certain values, most of which include defects' resistance, by a factor of 1.9 on average (15 too low).", "notes_on_the_results": {"doubts": ["In RPBE the program puts the Hall tensor's numerical error at over 5%."]}}, "Hall_coefficient_at_295_K_for_assumed_scattering_1e-10_m3_C": {"r²SCAN": {"equal_mean_free_paths": {"field along a": 0.57, "field along b": -0.269, "field along c": 0.429, "mean": 0.243}, "equal_relaxation_times": {"field along a": 0.046, "field along b": -0.423, "field along c": 0.018, "mean": -0.12}}, "PBEsol": {"equal_mean_free_paths": {"field along a": 0.616, "field along b": -0.189, "field along c": 0.437, "mean": 0.288}, "equal_relaxation_times": {"field along a": 0.095, "field along b": -0.246, "field along c": 0.053, "mean": -0.033}}, "LAK": {"equal_mean_free_paths": {"field along a": 0.522, "field along b": -0.361, "field along c": 0.408, "mean": 0.19}, "equal_relaxation_times": {"field along a": -0.005, "field along b": -0.588, "field along c": -0.031, "mean": -0.208}}, "HSE06": {"equal_mean_free_paths": {"field along a": 0.665, "field along b": 0.161, "field along c": 0.471, "mean": 0.432}, "equal_relaxation_times": {"field along a": 0.064, "field along b": -0.122, "field along c": 0.029, "mean": -0.01}}, "r²SCAN with spin–orbit coupling": {"equal_mean_free_paths": {"field along a": 0.55, "field along b": -0.275, "field along c": 0.403, "mean": 0.226}, "equal_relaxation_times": {"field along a": 0.035, "field along b": -0.4, "field along c": 0.003, "mean": -0.121}}}, "its_mean_for_equal_paths": {"sign": "All 5 methods with a value have it positive, though they share that assumption.", "range_across_methods_1e-10_m3_C": 0.242, "as_percent_of_their_mean_size": 88.0, "equal_times_give_the_opposite_sign_in": ["r²SCAN", "LAK", "r²SCAN with spin–orbit coupling"]}, "by_band_in_r²SCAN_for_equal_paths": {"about": "The bands near the Fermi level, upwards in energy, but for those with next to no part. Two that a screw axis sticks together on a face of the zone count as one.", "bands": [{"percent_of_the_conductivity": 1.4, "part_of_the_mean_Hall_coefficient_1e-10_m3_C": 0.238}, {"percent_of_the_conductivity": 98.6, "part_of_the_mean_Hall_coefficient_1e-10_m3_C": 0.006}]}, "magnetoresistance": {"about": "The rise of the resistivity in a field, in % and to no finer than 0.001, for equal paths. It depends only on the field times the path. A mean is over fields and currents along x, y and z. These values have no lab check.", "transverse_mean": {"r²SCAN": {"100 T nm": 1.5, "1000 T nm": 31.0}, "PBEsol": {"100 T nm": 1.5, "1000 T nm": 31.0}, "LAK": {"100 T nm": 1.4, "1000 T nm": 31.0}, "HSE06": {"100 T nm": 1.5, "1000 T nm": 31.0}, "r²SCAN with spin–orbit coupling": {"100 T nm": 1.5, "1000 T nm": 33.0}}, "longitudinal_mean": {"r²SCAN": {"100 T nm": 0.51, "1000 T nm": 9.2}, "PBEsol": {"100 T nm": 0.52, "1000 T nm": 9.3}, "LAK": {"100 T nm": 0.51, "1000 T nm": 9.3}, "HSE06": {"100 T nm": 0.5, "1000 T nm": 9.2}, "r²SCAN with spin–orbit coupling": {"100 T nm": 0.43, "1000 T nm": 8.5}}, "in_r²SCAN_at_100_T_nm": {"field along x": {"current along x": 0.46, "current along y": 2.2, "current along z": 1.4}, "field along y": {"current along x": 0.74, "current along y": 0.65, "current along z": 1.1}, "field along z": {"current along x": 1.1, "current along y": 2.4, "current along z": 0.41}}}, "Fermi_surface": {"r²SCAN": {"rho_lambda_1e-16_ohm_m2": {"along a": 8.88, "along b": 9.45, "along c": 9.62, "mean": 9.3}, "mean_speed_1e5_m_s": 15.1, "ballistic_conductance_1e15_S_m2": {"(001)": 0.778, "(100)": 0.815, "(010)": 0.81, "(110)": 0.81, "(101)": 0.813, "(011)": 0.791, "(111)": 0.794}}, "PBEsol": {"rho_lambda_1e-16_ohm_m2": {"along a": 8.91, "along b": 9.4, "along c": 9.71, "mean": 9.32}, "mean_speed_1e5_m_s": 14.4, "ballistic_conductance_1e15_S_m2": {"(001)": 0.773, "(100)": 0.812, "(010)": 0.815, "(110)": 0.811, "(101)": 0.811, "(011)": 0.789, "(111)": 0.793}}, "LAK": {"rho_lambda_1e-16_ohm_m2": {"along a": 8.87, "along b": 9.46, "along c": 9.58, "mean": 9.29}, "mean_speed_1e5_m_s": 15.3, "ballistic_conductance_1e15_S_m2": {"(001)": 0.78, "(100)": 0.817, "(010)": 0.807, "(110)": 0.81, "(101)": 0.813, "(011)": 0.792, "(111)": 0.796}}, "HSE06": {"rho_lambda_1e-16_ohm_m2": {"along a": 9.03, "along b": 9.43, "along c": 9.85, "mean": 9.42}, "mean_speed_1e5_m_s": 16.8, "ballistic_conductance_1e15_S_m2": {"(001)": 0.761, "(100)": 0.799, "(010)": 0.808, "(110)": 0.806, "(101)": 0.798, "(011)": 0.783, "(111)": 0.784}}, "r²SCAN with spin–orbit coupling": {"rho_lambda_1e-16_ohm_m2": {"along a": 9.02, "along b": 9.49, "along c": 9.86, "mean": 9.45}, "mean_speed_1e5_m_s": 14.6, "ballistic_conductance_1e15_S_m2": {"(001)": 0.76, "(100)": 0.801, "(010)": 0.802, "(110)": 0.802, "(101)": 0.798, "(011)": 0.78, "(111)": 0.785}}}, "at_0_K": {"Hall_coefficient_1e-10_m3_C": {"r²SCAN": {"equal_mean_free_paths": {"field along a": 0.566, "field along b": -0.256, "field along c": 0.426, "mean": 0.245}, "equal_relaxation_times": {"field along a": 0.046, "field along b": -0.423, "field along c": 0.016, "mean": -0.12}}}, "largest_change_of_a_component_with_finer_meshes_and_sheets_in_r²SCAN": {"equal_mean_free_paths": {"1e-10_m3_C": 0.002, "percent_of_the_largest_component": 0.4}, "equal_relaxation_times": {"1e-10_m3_C": 0.001, "percent_of_the_largest_component": 0.2}}}, "copper_calculated_likewise": {"Hall_coefficient_at_295_K_1e-10_m3_C": {"with_the_phonons'_scattering": {"r²SCAN": -0.399, "PBEsol": -0.389, "RPBE": -0.477}, "equal_mean_free_paths": {"r²SCAN": -0.357, "PBEsol": -0.358, "LAK": -0.35, "HSE06": -0.375}, "equal_relaxation_times": {"r²SCAN": -0.452, "PBEsol": -0.453, "LAK": -0.444, "HSE06": -0.472}}, "transverse_magnetoresistance_at_100_T_nm_percent": {"r²SCAN": 0.027, "PBEsol": 0.027, "LAK": 0.027, "HSE06": 0.028}}, "structure_in_r²SCAN": {"conventional_cell": {"lengths_A": [4.7929, 3.1904, 4.9176], "angles_deg": [90.0, 90.0, 90.0]}, "primitive_vectors_A": [[4.7929, 0.0, 0.0], [0.0, 3.1904, 0.0], [0.0, 0.0, 4.9176]], "fractional_sites": [["Au", 0.25, 0.0, 0.1985], ["Au", 0.75, 0.0, 0.8015], ["Cd", 0.25, 0.5, 0.7036], ["Cd", 0.75, 0.5, 0.2964]]}, "notes_on_the_results": {"doubts": ["The mean Hall coefficient's sign depends on the scattering: r²SCAN's for equal paths is the opposite of that for equal times and the phonons' own scattering in r²SCAN, PBEsol and RPBE, and so may be wrong."]}, "run_times": ["r²SCAN relaxation of the crystal, with a search for lower electronic states, in our DFT code (4 atoms): 118 s on 32 vCPUs (AMD EPYC 9755).", "r²SCAN Fermi sheets at 295 K, with their orbits in a magnetic field, in our DFT code (4 atoms): 516 s on 16 vCPUs (Intel Xeon).", "r²SCAN Fermi sheets at 0 K, with their orbits in a magnetic field, in our DFT code, 2 runs (4 atoms): 50 to 75 s each on 16 vCPUs (Intel Xeon).", "PBEsol Fermi sheets at 295 K, with their orbits in a magnetic field, in our DFT code (4 atoms): 204 s on 16 vCPUs (Intel Xeon).", "LAK Fermi sheets at 295 K, with their orbits in a magnetic field, in our DFT code (4 atoms): 237 s on 16 vCPUs (Intel Xeon).", "HSE06 Fermi sheets at 295 K, with their orbits in a magnetic field, in our DFT code (4 atoms): 375 s on 16 vCPUs (Intel Xeon).", "r²SCAN with spin–orbit coupling Fermi sheets at 295 K, with their orbits in a magnetic field, in our DFT code, in which at least one calculation stopped for want of memory: 78 s on 16 vCPUs (AMD EPYC).", "r²SCAN with spin–orbit coupling Fermi sheets at 295 K, with their orbits in a magnetic field, in our DFT code (4 atoms): 65 s on 16 vCPUs (AMD EPYC).", "r²SCAN phonons and their Hall coefficient, in our DFT code (4 atoms): 873 s on 32 vCPUs (AMD EPYC).", "PBEsol relaxation of the crystal, with a search for lower electronic states, in our DFT code (4 atoms): 51 s on 32 vCPUs (AMD EPYC).", "PBEsol phonons and their Hall coefficient, in our DFT code (4 atoms): 1,178 s on 32 vCPUs (Intel Xeon).", "RPBE relaxation of the crystal, with a search for lower electronic states, in our DFT code (4 atoms): 79 s on 32 vCPUs (AMD EPYC 9755).", "RPBE phonons and their Hall coefficient, in our DFT code (4 atoms): 578 s on 32 vCPUs (AMD EPYC).", "r²SCAN with spin–orbit coupling Fermi sheets at 295 K, for the sum over their triangles, in our DFT code (4 atoms): 88 s on 16 vCPUs (AMD EPYC)."]}